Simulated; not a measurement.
{"formula": "Ta3Nb6W", "space_group": "P2_1/m", "property": "orbital make-up of the electronic states", "method": {"name": "r²SCAN, with Löwdin's projections of the states", "program": "our DFT code", "known_error": "In our tests on 61 crystals, our DFT code and VASP agreed within 0.05 eV on a centre and 1 point on a share nine times in ten, but another choice of orbitals often changes a share by 10 to 60% of itself, and typically moves a centre by 0.1 eV, or by 0.3 for an early metal's d and 0.7 for a metal's p."}, "notes": ["Our DFT code projects the states on free atoms' orbitals, made orthogonal by Löwdin's method, and our own script averages over energy, so counts and shares are approximate.", "A shell's centre is the mean energy of the middle 80% of its filled states, over all its element's atoms, and its marks are the means around their 10% and 90% points. Its count includes its share of the bonds, so a formally empty shell has one too.", "Energies are from the Fermi level, and states are counted down to −17 eV. A shell may have gaps between its marks, so its centre is a mean and needn't be a level. Weight in a distant band can pull a mark far out, and the centre too.", "Densities of states are of both spins, and are converged to about 5%, except beside narrow peaks and in dips. Those at the Fermi level are averaged over about 0.1 eV, so beside a steep edge they take in its tail.", "The rest of the states lies in shells that aren't named, such as most elements' outer s, or in no orbital, as between the atoms. Most metals' empty p shells aren't projected on, so their neighbours' counts and shares take in part of that weight.", "These states are calculated without spin–orbit coupling, which would split Ta 5d and W 5d."], "structure": {"cell": {"a": 8.058, "b": 4.642, "c": 9.867, "beta": 105.5}, "sites": [["Ta", "2e", 0.0495, 0.25, 0.4001], ["Ta", "2e", 0.2474, 0.25, 0.0039], ["Ta", "2e", 0.8532, 0.25, 0.8004], ["Nb", "2e", 0.1562, 0.25, 0.6979], ["Nb", "2e", 0.3554, 0.25, 0.3065], ["Nb", "2e", 0.5475, 0.25, 0.8942], ["Nb", "2e", 0.6494, 0.25, 0.1966], ["Nb", "2e", 0.7429, 0.25, 0.4988], ["Nb", "2e", 0.9479, 0.25, 0.1014], ["W", "2e", 0.4506, 0.25, 0.5993]], "relaxed_in": "r²SCAN", "starting_structure": "a calculated one from the Alexandria database"}, "values": {"filled_shells": {"Ta 5d": {"electrons_per_atom": 3.9, "centre_eV": -1.67, "lower_mark_eV": -3.5, "upper_mark_eV": -0.3}, "Nb 4d": {"electrons_per_atom": 4.3, "centre_eV": -1.76, "lower_mark_eV": -3.6, "upper_mark_eV": -0.3}, "W 5d": {"electrons_per_atom": 4.9, "centre_eV": -1.93, "lower_mark_eV": -3.6, "upper_mark_eV": -0.5}}, "states_at_the_fermi_level_per_eV_per_atom": 1.17, "mean_states_per_eV_per_atom_in_ranges_from_the_fermi_level": {"−1.5 to 0 eV": 1.42, "−0.3 to 0 eV": 1.36, "0 to 0.3 eV": 1.05, "0 to 1.5 eV": 0.58}, "shares_at_the_fermi_level_percent": {"Nb 4d": 53, "Ta 5d": 27, "W 5d": 6, "the rest": 14}, "states_at_the_fermi_level_per_eV_per_atom_of_its_element": {"Ta 5d": 1.04, "Nb 4d": 1.03, "W 5d": 0.7}}, "ground_state": {"method": "r²SCAN", "program": "our DFT code", "energy_above_hull_meV_per_atom": 20, "magnetic_order": "none"}, "notes_on_the_results": {"notes": ["Within 1.5 eV of the Fermi level the density of states, per eV and atom and averaged over about 0.1 eV, is highest (1.80) at the lower end of that range. Within 1.5 eV of the Fermi level it is lowest (0.38) at +1.20 eV."]}, "run_times": {"this_property": ["Our DFT code, r²SCAN single point with density of states (20 atoms, 160 k-points, 882-point k-mesh for the density of states): 2.0 min on 16 vCPUs (AMD EPYC)."]}}